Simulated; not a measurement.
{"formula": "C12H8Br2CoN4", "space_group": "Pnnm", "property": "relaxed structure and formation energy", "method": {"name": "r²SCAN+rVV10", "program": "dft", "known_error": "On molecular and organic crystals with hydrogen in our tests, none with a Hubbard U, it put 14 formation energies 0.1 eV per atom below their measured enthalpies, and made volumes 5% too small, on average. Its competing phases and elements may have used any of our builds. Put on one zero, their energies agreed within 0.13 meV per atom in nine of ten, but about one magnetic run in fifty ended in another state."}, "notes": ["The hull is built from a list of measured and predicted phases of these elements, in the same method. Most of those were relaxed by a learned potential and then loosely by DFT, which in a few left the potential's cell as it was.", "In our tests the cohesive energies of 22 transition metals missed by 0.4 eV per atom on average, and a compound carries its elements' errors in proportion.", "The formation energy leaves out zero-point energy, which matters with so much hydrogen.", "An organic compound can lie far above the hull and still keep, since its bonds change only over high barriers.", "The groups are judged by their atoms' distances, and leave out bonds to metals.", "A label such as C1 counts that element's sites, in the structure's order.", "Our list of phases has no other structure of this formula, so none was compared.", "Without a U, the gap in r²SCAN+rVV10 of a compound with moments on an open d shell can be several times too narrow.", "r²SCAN+rVV10 can choose the wrong magnetic order, or give one to a crystal that really has none."], "caution": "Some of these results are doubtful; see the notes after them.", "values": {"formation_energy_eV_per_atom": 0.016, "energy_above_hull_meV_per_atom": 286, "cohesive_energy_eV_per_atom": 5.11, "band_gap_eV": 1.6, "gap_is_direct": false, "least_direct_gap_eV": 1.64, "density_g_per_cm3": 2.09, "volume_Å3_per_atom": 12.54, "magnetic_order": "ferromagnetic", "kind_of_order_is_decided_in_this_method": false, "net_moment_μB_per_formula_unit": 3.0, "covalent_groups_of_non_metals_per_formula_unit": {"C6H4N2": 2}, "dimensions_of_bonding": 1, "is_polar": false, "nearest_neighbours_Å": {"C–H": 1.08, "C–N": 1.16, "C–C": 1.38, "Co–N": 2.12, "Co–Br": 2.59}, "neighbours": {"Co": "2 N at 2.12 Å (180° apart) and 4 Br at 2.59 Å [CoN₂Br₄ octahedron]", "C1": "1 N at 1.16 Å and 1 C at 1.42 Å (N–C–C 175°)", "C2 and C5": "1 H at 1.08 Å, 1 N at 1.33 to 1.34 Å and 1 C at 1.39 Å (N–C–C 122 to 123°)", "C3": "3 C (1 at 1.39, 1 at 1.40 and 1 at 1.42 Å)", "C4 and C6": "1 H at 1.08 Å and 2 C at 1.38 to 1.40 Å (C–C–C 117 to 120°)", "N1": "1 C at 1.16 Å", "N2": "2 C at 1.33 and 1.34 Å (118° apart) and 1 Co at 2.12 Å", "H1, H2, H3 and H4": "1 C at 1.08 Å", "Br": "2 Co at 2.59 Å (91° apart)"}, "shortest_distances_of_other_pairs_Å": {"Co–Co": 3.7}, "lowest_mixture_of_other_formulas": [{"formula": "NH4Br", "space_group": "P-43m", "share_of_atoms": 0.444, "formation_energy_eV_per_atom": -0.6, "structure_is_from": "the Materials Project"}, {"formula": "C", "share_of_atoms": 0.444}, {"formula": "N2", "space_group": "P4_2/mnm", "share_of_atoms": 0.074, "formation_energy_eV_per_atom": -0.047, "structure_is_from": "the Materials Project"}, {"formula": "Co", "share_of_atoms": 0.037}], "energy_above_that_mixture_meV_per_atom": 286}, "structure": {"cell": {"a": 6.844, "b": 26.759, "c": 3.696}, "sites": [["Co", "2a", 0, 0, 0], ["C", "4g", 0.0601, 0.2003, 0], ["C", "4g", 0.009, 0.8878, 0], ["C", "4g", 0.0801, 0.839, 0], ["C", "4g", 0.282, 0.831, 0], ["C", "4g", 0.3195, 0.9201, 0], ["C", "4g", 0.4013, 0.8727, 0], ["N", "4g", 0.1843, 0.2296, 0], ["N", "4g", 0.1257, 0.9276, 0], ["H", "4g", 0.1461, 0.1048, 0], ["H", "4g", 0.3406, 0.7935, 0], ["H", "4g", 0.4104, 0.9532, 0], ["H", "4g", 0.4415, 0.1314, 0], ["Br", "4g", 0.2597, 0.529, 0]], "relaxed_in": "r²SCAN+rVV10", "before_relaxation": {"source": "a measured one from the Crystallography Open Database", "space_group": "Pnnm", "cell": {"a": 7.124, "b": 27.019, "c": 3.76}, "sites": [["Co", "2a", 0, 0, 0], ["C", "4g", 0.019, 0.208, 0], ["C", "4g", 0.031, 0.882, 0], ["C", "4g", 0.106, 0.835, 0], ["C", "4g", 0.299, 0.829, 0], ["C", "4g", 0.329, 0.918, 0], ["C", "4g", 0.409, 0.871, 0], ["N", "4g", 0.118, 0.241, 0], ["N", "4g", 0.138, 0.922, 0], ["H", "4g", 0.107, 0.114, 0], ["H", "4g", 0.358, 0.795, 0], ["H", "4g", 0.405, 0.949, 0], ["H", "4g", 0.455, 0.132, 0], ["Br", "4g", 0.277, 0.53, 0]]}}, "measured": ["Measured at 298 K: a = 7.124 Å, b = 27.019 Å and c = 3.760 Å (Heine et al., CrystEngComm, 2018; COD 7231800). The relaxed volume is 6.5% smaller. In the measured cell, the relaxed fractional coordinates put the farthest atom 0.56 Å from its measured place. One Co atom's 2 nearest N in the measured crystal lie at a mean of 2.33 Å, and in the relaxed one the same atoms lie at a mean of 2.12 Å. Either the calculation or the measurement may be at fault, since published coordinates are often much less sure than the cell."], "notes_on_the_results": {"notes": ["DFT reaches this structure both by itself and after a learned potential has taken the relaxation's first steps. No distortion of lower symmetry was looked for, except any that an order of spins or orbitals brings, so the crystal may be unstable against one.", "The crystal's relaxation moved far from the starting structure.", "Its volume ends 6% smaller than in the measured structure from which it began. The calculation leaves out thermal and zero-point expansion.", "An atom of Co has a shortest bond of 2.12 Å, against 2.33 in the starting structure.", "Through its 2 N and 4 Br, Co shares edges with 2 Co. That count leaves out C.", "The strongest bonds, judged by their lengths, form chains, and the shortest contact between those is H–H at 2.14 Å. Between atoms other than H it is C–N at 3.29 Å.", "The formation energy is relative to ferromagnetic fcc Co (lower in r²SCAN+rVV10 than its usual form), graphite, N₂ molecules, H₂ molecules and solid Br₂.", "The magnetic order is undecided, since the lowest states are too close to rank with confidence.", "The band gap is indirect, from the zone-boundary point k = (0.5, 0, 0.5) to Γ. Both edges of the gap belong to the minority spin. The least direct gap within one spin lies at the zone-boundary point k = (0.5, 0, 0.5). Here k is in the reciprocal axes of the conventional cell."]}, "run_times": {"relaxation_and_ground_state": ["The learned potential PET-OMat, first guess at the structure, which DFT may not use (54 atoms): 22 s on 4 vCPUs (AMD EPYC).", "r²SCAN+rVV10 single point, 22 runs: from 9 s (54 atoms, 18 k-points, light settings) to 51 s (108 atoms, 18 k-points, spin-polarised, light settings) on 16 vCPUs (AMD EPYC), summing to 7.8 min.", "r²SCAN+rVV10 relaxation, 9 runs (spin-polarised): from 41 s (54 atoms, 56 k-points, 2 steps) to 1.8 min (108 atoms, 28 k-points, 2 steps) on 16 vCPUs (AMD EPYC), summing to 8.3 min.", "r²SCAN+rVV10 single point with band energies, 2 runs (54 atoms, 56 k-points, spin-polarised): 46 s (bands at 16 k-points) and 57 s (bands at 45 k-points) on 16 vCPUs (AMD EPYC).", "Together these used 4.8 vCPU-hours."]}}